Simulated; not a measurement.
{"formula": "C29H28O4", "space_group": "I-4", "property": "band gap", "method": {"name": "HSE06, without phonons or spin–orbit coupling, but for the values that name the coupling", "program": "dft", "known_error": "In our tests on crystals of molecules or rare-gas atoms, HSE06's gap was 2 to 4.6 eV narrower than our G₀W₀'s and 3.8 narrower than one measured band gap, though 0.3 above one edge of absorption."}, "notes": ["Coordinates of k are in the reciprocal axes of the conventional cell."], "values": {"band_gap_eV": 4.82, "gap_type": "direct", "valence_top_at": "zone-boundary point k = (0.5, 0, 0.5)", "conduction_bottom_at": "zone-boundary point k = (0.5, 0, 0.5)", "least_direct_gap_eV": 4.82, "band_gap_with_spin_orbit_eV": 4.82}, "structure": {"cell": {"a": 11.84, "c": 8.614}, "sites": [["C", "2a", 0, 0, 0], ["C", "8g", 0.0116, 0.3611, 0.4354], ["C", "8g", 0.014, 0.2824, 0.3154], ["C", "8g", 0.0199, 0.1046, 0.1], ["C", "8g", 0.0697, 0.8004, 0.3095], ["C", "8g", 0.0727, 0.6414, 0.5477], ["C", "8g", 0.1554, 0.8028, 0.4206], ["C", "8g", 0.1567, 0.7237, 0.5393], ["H", "8g", 0.0298, 0.179, 0.0257], ["H", "8g", 0.077, 0.425, 0.4393], ["H", "8g", 0.0808, 0.2865, 0.2296], ["H", "8g", 0.074, 0.5796, 0.6407], ["H", "8g", 0.0967, 0.094, 0.1695], ["H", "8g", 0.1312, 0.2185, 0.5864], ["H", "8g", 0.2233, 0.7266, 0.6257], ["O", "8g", 0.0751, 0.8825, 0.1997]], "relaxed_in": "r²SCAN+rVV10", "starting_structure": "a measured one from the Crystallography Open Database"}, "ground_state": {"method": "r²SCAN+rVV10", "program": "dft", "energy_above_hull_meV_per_atom": 198, "band_gap_eV": 3.98, "magnetic_order": "none"}, "notes_on_the_results": {"notes": ["The conduction bands are as low at a point near k = (0.04, 0, 0.53), to within 0.01 eV.", "Spin–orbit coupling doesn't change the gap in r²SCAN on this structure, and so is taken not to change HSE06's."]}, "run_times": {"this_property": ["HSE06 single point with band energies (61 atoms, 3×3×3 k-mesh, bands at 5 k-points): 98 s on 16 vCPUs (Intel Xeon).", "r²SCAN single point, 2 runs (61 atoms): 15 s (96 k-points) and 16 s (3×3×3 k-mesh) on 16 vCPUs (Intel Xeon).", "r²SCAN single point with band energies, 3 runs (61 atoms, 3×3×3 k-mesh): from 24 s (bands at 15 k-points) to 43 s (bands at 39 k-points) on 16 vCPUs (Intel Xeon), summing to 97 s.", "r²SCAN+SOC single point with band energies (61 atoms, 3×3×3 k-mesh, with a search for the band edges over many further k-points): 2.1 min on 16 vCPUs (Intel Xeon).", "Together these used 94 vCPU-minutes.", "Of these, the runs added for a study of the band edges with spin–orbit coupling (methods run: r²SCAN, r²SCAN+SOC) used 67 vCPU-minutes.", "A calculation may also rest on runs that weren't added for it."]}}